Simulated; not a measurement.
{"formula": "C7H7N3O6", "space_group": "P-1", "property": "electric field gradients and quadrupole couplings", "method": {"name": "r²SCAN+rVV10", "program": "dft", "known_error": "In our tests on 74 crystals, 83 quadrupole couplings of various elements lay typically 10% from the measured ones, and within 25% four times in five, though small ones can be far off."}, "notes": ["The gradients are for atoms at rest. Vzz is the tensor's principal value of largest size. A coupling is the size of eQVzz/h, for the isotope's tabulated quadrupole moment Q (Stone, IAEA, INDC(NDS)-0833, 2021). A site's number counts its element's sites in the structure's order.", "Our tests had no ²H, and no ¹⁴N in a molecule. Where water or a CH₃, NH₃ or NH₄ group turns, a measured coupling is an average, and can be far smaller.", "The remaining notes are on the crystal's structure and ground state.", "The gap in r²SCAN+rVV10 is typically 20 to 30% too narrow, by our tests."], "caution": "Some of these results are doubtful; see the notes after them.", "values": {"sites": {"C1": {"Vzz_1e21_V_per_m2": -4.0, "asymmetry": 0.97}, "C2": {"Vzz_1e21_V_per_m2": 2.06, "asymmetry": 0.79}, "C3": {"Vzz_1e21_V_per_m2": 2.6, "asymmetry": 0.65}, "C4": {"Vzz_1e21_V_per_m2": -2.88, "asymmetry": 0.88}, "C5": {"Vzz_1e21_V_per_m2": 4.2, "asymmetry": 0.32}, "C6": {"Vzz_1e21_V_per_m2": 3.92, "asymmetry": 0.56}, "C7": {"Vzz_1e21_V_per_m2": 3.58, "asymmetry": 0.22}, "H1": {"Vzz_1e21_V_per_m2": 0.92, "asymmetry": 0.28, "isotope": "2H", "quadrupole_coupling_size_MHz": 0.063, "highest_NQR_line_MHz": 0.052}, "H2": {"Vzz_1e21_V_per_m2": 2.73, "asymmetry": 0.04, "isotope": "2H", "quadrupole_coupling_size_MHz": 0.189, "highest_NQR_line_MHz": 0.144}, "H3": {"Vzz_1e21_V_per_m2": 2.7, "asymmetry": 0.09, "isotope": "2H", "quadrupole_coupling_size_MHz": 0.186, "highest_NQR_line_MHz": 0.144}, "H4": {"Vzz_1e21_V_per_m2": 2.16, "asymmetry": 0.22, "isotope": "2H", "quadrupole_coupling_size_MHz": 0.149, "highest_NQR_line_MHz": 0.12}, "H5": {"Vzz_1e21_V_per_m2": 2.76, "asymmetry": 0.02, "isotope": "2H", "quadrupole_coupling_size_MHz": 0.191, "highest_NQR_line_MHz": 0.144}, "H6": {"Vzz_1e21_V_per_m2": 3.12, "asymmetry": 0.18, "isotope": "2H", "quadrupole_coupling_size_MHz": 0.216, "highest_NQR_line_MHz": 0.172}, "H7": {"Vzz_1e21_V_per_m2": 3.01, "asymmetry": 0.18, "isotope": "2H", "quadrupole_coupling_size_MHz": 0.208, "highest_NQR_line_MHz": 0.165}, "O1": {"Vzz_1e21_V_per_m2": 11.0, "asymmetry": 0.4, "isotope": "17O", "quadrupole_coupling_size_MHz": 6.8, "highest_NQR_line_MHz": 1.98}, "O2": {"Vzz_1e21_V_per_m2": -10.9, "asymmetry": 0.83, "isotope": "17O", "quadrupole_coupling_size_MHz": 6.73, "highest_NQR_line_MHz": 1.83}, "O3": {"Vzz_1e21_V_per_m2": -22.3, "asymmetry": 0.67, "isotope": "17O", "quadrupole_coupling_size_MHz": 13.8, "highest_NQR_line_MHz": 3.86}, "O4": {"Vzz_1e21_V_per_m2": -13.9, "asymmetry": 0.28, "isotope": "17O", "quadrupole_coupling_size_MHz": 8.6, "highest_NQR_line_MHz": 2.54}, "O5": {"Vzz_1e21_V_per_m2": -13.1, "asymmetry": 0.38, "isotope": "17O", "quadrupole_coupling_size_MHz": 8.12, "highest_NQR_line_MHz": 2.37}, "O6": {"Vzz_1e21_V_per_m2": -21.9, "asymmetry": 0.75, "isotope": "17O", "quadrupole_coupling_size_MHz": 13.6, "highest_NQR_line_MHz": 3.75}, "N1": {"Vzz_1e21_V_per_m2": 3.73, "asymmetry": 0.82, "Vzz_axis": "at 84° to the line to its nearest atom, an H", "isotope": "14N", "quadrupole_coupling_size_MHz": 1.84, "highest_NQR_line_MHz": 1.76}, "N2": {"Vzz_1e21_V_per_m2": -5.98, "asymmetry": 0.53, "Vzz_axis": "at 87° to the line to its nearest atom, an H", "isotope": "14N", "quadrupole_coupling_size_MHz": 2.95, "highest_NQR_line_MHz": 2.6}, "N3": {"Vzz_1e21_V_per_m2": -1.97, "asymmetry": 0.29, "Vzz_axis": "at 60° to its shortest bond (to O)", "isotope": "14N", "quadrupole_coupling_size_MHz": 0.976, "highest_NQR_line_MHz": 0.802}}}, "structure": {"cell": {"a": 5.544, "b": 8.793, "c": 9.275, "alpha": 87.57, "beta": 100.06, "gamma": 104.93}, "sites": [["C", "2i", 0.0492, 0.326, 0.3071], ["C", "2i", 0.0145, 0.747, 0.9861], ["C", "2i", 0.1195, 0.6181, 0.7936], ["C", "2i", 0.1615, 0.1977, 0.1187], ["C", "2i", 0.1555, 0.6569, 0.9427], ["C", "2i", 0.3553, 0.1151, 0.6584], ["C", "2i", 0.4012, 0.8555, 0.4098], ["H", "2i", 0.0005, 0.1365, 0.6192], ["H", "2i", 0.082, 0.3515, 0.4226], ["H", "2i", 0.0391, 0.7816, 0.0995], ["H", "2i", 0.3155, 0.199, 0.3425], ["H", "2i", 0.2943, 0.6158, 0.0204], ["H", "2i", 0.2941, 0.092, 0.9725], ["H", "2i", 0.4091, 0.0541, 0.1546], ["O", "2i", 0.1694, 0.148, 0.5706], ["O", "2i", 0.2077, 0.8703, 0.3207], ["O", "2i", 0.2339, 0.4957, 0.6124], ["O", "2i", 0.3498, 0.0632, 0.7836], ["O", "2i", 0.4135, 0.8244, 0.5422], ["O", "2i", 0.4115, 0.4723, 0.8371], ["N", "2i", 0.1833, 0.2356, 0.2626], ["N", "2i", 0.3038, 0.1119, 0.0811], ["N", "2i", 0.2632, 0.5222, 0.7436]], "relaxed_in": "r²SCAN+rVV10", "starting_structure": "a measured one from the Crystallography Open Database"}, "ground_state": {"method": "r²SCAN+rVV10", "program": "dft", "energy_above_hull_meV_per_atom": 292, "magnetic_order": "none"}, "notes_on_the_results": {"notes": ["By Löwdin's projections, N1's p orbital along the axis of Vzz holds 1.17 electrons, and the two across it 1.39 each on average; N2's p orbital along the axis of Vzz holds 1.59 electrons, and the two across it 1.30 each on average; N3's p orbital along the axis of Vzz holds 1.12 electrons, and the two across it 1.07 each on average. These counts move charge from anions to cations, so they compare only between sites with like neighbours, and to about 0.03 electron. In our tests such counts followed large changes of a gradient, but not always those of about 10%.", "Where the asymmetry is near 1, Vzz's sign and axis say little.", "The remaining notes are on the crystal's structure and ground state.", "Its volume ends 6% smaller than in the measured structure from which it began. The calculation leaves out thermal and zero-point expansion."]}, "run_times": {"this_property": ["r²SCAN+rVV10 single point with electric field gradients (46 atoms, 108 k-points): 30 s on 16 vCPUs (Intel Xeon).", "r²SCAN+rVV10 single point (46 atoms, 108 k-points): 33 s on 16 vCPUs (AMD EPYC).", "Together these used 17 vCPU-minutes."]}}